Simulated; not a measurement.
{"formula": "CdZnO2", "space_group": "Pc", "property": "orbital make-up of the electronic states", "method": {"name": "r²SCAN, with Löwdin's projections of the states", "program": "our DFT code", "known_error": "In our tests on 61 crystals, our DFT code and VASP agreed within 0.05 eV on a centre and 1 point on a share nine times in ten, but another choice of orbitals often changes a share by 10 to 60% of itself, and typically moves a centre by 0.1 eV, or by 0.3 for an early metal's d and 0.7 for a metal's p."}, "notes": ["Our DFT code projects the states on free atoms' orbitals, made orthogonal by Löwdin's method, and our own script averages over energy, so counts and shares are approximate.", "A shell's centre is the mean energy of the middle 80% of its filled states, over all its element's atoms, and its marks are the means around their 10% and 90% points. Its count includes its share of the bonds, so a formally empty shell has one too.", "What a shell has below the lowest energy that is counted, as in the 2s bands of N, O and F, is left out, so its count can be short.", "In our tests against measurement (in arXiv:1505.05245 and arXiv:2007.11150), r²SCAN put the d states of Zn and Cd 1.6 to 3.2 eV too high.", "Energies are from the valence-band top, and states are counted down to −12 eV, or −17 for Cd 4d and Zn 3d. A shell may have gaps between its marks, so its centre is a mean and needn't be a level. Weight in a distant band can pull a mark far out, and the centre too.", "The shares of the highest filled and the lowest empty state are means over any states that are degenerate with them. Those within 0.3 eV can differ, since a flatter band nearby can outweigh that state.", "The remaining notes are on the crystal's structure and ground state.", "The gap of an oxide of Zn, Cd, In or tetravalent Sn in r²SCAN is often half the real one."], "caution": "Some of these results are doubtful; see the notes after them.", "structure": {"cell": {"a": 5.334, "b": 3.115, "c": 6.065, "beta": 90.96}, "sites": [["Cd", "2a", 0, 0.0011, 0], ["Zn", "2a", 0.4895, 0.3373, 0.2784], ["O", "2a", 0.1266, 0.4772, 0.2512], ["O", "2a", 0.5916, 0.1712, 0.9714]], "relaxed_in": "r²SCAN", "starting_structure": "a calculated one from the Alexandria database"}, "values": {"filled_shells": {"Cd 4d": {"electrons_per_atom": 9.9, "centre_eV": -6.95, "lower_mark_eV": -7.6, "upper_mark_eV": -5.1}, "Zn 3d": {"electrons_per_atom": 9.9, "centre_eV": -4.82, "lower_mark_eV": -5.6, "upper_mark_eV": -2.7}, "O 2p": {"electrons_per_atom": 5.3, "centre_eV": -2.53, "lower_mark_eV": -6.0, "upper_mark_eV": -0.6}}, "shares_within_0.3_eV_of_the_valence_band_top_percent": {"O 2p": 84, "Cd 4d": 10, "Zn 3d": 3, "the rest": 2}, "shares_within_0.3_eV_of_the_conduction_band_bottom_percent": {"O 2p": 17, "Zn 3d": 1, "Cd 4d": 1, "the rest": 80}, "shares_of_the_highest_filled_state_percent": {"O 2p": 86, "Cd 4d": 11, "Zn 3d": 2, "the rest": 1}, "shares_of_the_lowest_empty_state_percent": {"O 2p": 11, "Cd 4d": 1, "Zn 3d": 1, "the rest": 87}}, "ground_state": {"method": "r²SCAN", "program": "our DFT code", "energy_above_hull_meV_per_atom": 102, "magnetic_order": "none"}, "notes_on_the_results": {"notes": ["At the conduction-band bottom the band is so light that few k-points lie near it, so the shares within 0.3 eV of it may be off by 10 points.", "The rest of the states lies in shells that aren't named, such as most elements' outer s, or in no orbital, as between the atoms. At the conduction-band bottom it is so large that the named shells are a poor description. Most metals' empty p shells aren't projected on, so their neighbours' counts and shares take in part of that weight.", "The remaining notes are on the crystal's structure and ground state.", "Another structure of this formula, one from Alexandria in space group Pna2_1, lies 61 meV per atom below the crystal."]}, "run_times": {"this_property": ["Our DFT code, r²SCAN single point with density of states (8 atoms, 270 k-points, 1,782-point k-mesh for the density of states): 26 s on 16 vCPUs (AMD EPYC)."]}}